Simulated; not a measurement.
{"material": "amorphous Si₇₂B₁₁Al₁₀La₇ oxynitride with 38% N", "nominal_atomic_percent": {"Al": 3.9, "B": 4.29, "La": 2.73, "N": 23.17, "O": 37.81, "Si": 28.09}, "how_its_cells_were_made": "The learned potential PET-MAD-S 1.6 cooled 6 melts of about 100 atoms (starting temperature 3900 to 4300 K) at 110 to 120 K/ps, with its pressure corrected to DFT's, to 45% of their starting temperature, and then to 300 K in a few ps. VASP, in r²SCAN+rVV10 without spin, then relaxed each glass's atoms and volume at 0 K. Springs kept the hot anions from pairing. So fast a quench leaves more disorder than a real glass has, and the composition may really crystallise or unmix.", "cell": "Number 5 of 6. One cell's values scatter about the glass's.", "atoms_in_the_cell": {"Al": 4, "B": 4, "La": 3, "N": 23, "O": 38, "Si": 28}, "structure": {"method": "A learned potential's quench, last relaxed in r²SCAN+rVV10 by our DFT code.", "cubic_cell_side_angstrom": 10.87, "positions_angstrom": {"Al": [[1.65, 0.93, 4.57], [6.51, 4.66, 9.56], [8.46, 2.61, 3.15], [8.8, 4.15, 8.22]], "B": [[5.19, 8.66, 0.38], [4.55, 5.94, 4.35], [2.14, 3.82, 4.54], [6.5, 3.98, 6.98]], "La": [[3.18, 3.11, 10.84], [4.2, 9.25, 5.41], [10.1, 4.53, 5.15]], "N": [[6.82, 5.31, 6.42], [1.0, 10.02, 4.28], [10.55, 7.28, 4.69], [5.17, 5.46, 8.46], [4.27, 6.06, 5.77], [1.08, 7.78, 2.65], [2.1, 7.66, 5.43], [8.33, 5.12, 9.71], [5.3, 8.05, 7.25], [5.58, 8.27, 3.58], [1.06, 2.88, 4.29], [4.27, 7.71, 0.96], [0.98, 5.28, 2.6], [3.19, 5.32, 10.46], [5.21, 9.36, 9.95], [1.74, 5.16, 5.04], [8.72, 9.31, 5.12], [6.25, 9.28, 1.14], [7.9, 10.44, 10.05], [1.28, 2.54, 1.46], [2.26, 5.56, 7.74], [3.07, 1.88, 8.49], [3.42, 7.54, 9.23]], "O": [[5.26, 1.55, 4.29], [9.31, 1.76, 9.15], [5.81, 3.63, 10.82], [0.47, 1.66, 7.53], [0.03, 6.07, 9.51], [10.2, 10.07, 9.53], [4.67, 2.56, 1.97], [9.08, 2.9, 6.87], [7.15, 10.49, 3.27], [1.08, 3.59, 9.21], [1.21, 1.15, 10.16], [8.18, 6.37, 4.51], [3.65, 6.48, 3.39], [4.99, 0.69, 6.84], [0.06, 9.09, 6.73], [8.84, 7.75, 10.2], [9.29, 0.24, 6.93], [1.24, 10.51, 1.55], [5.82, 1.04, 0.18], [3.21, 9.16, 2.97], [9.95, 0.92, 0.74], [1.52, 7.21, 0.32], [9.06, 1.2, 4.01], [5.88, 3.08, 6.2], [7.17, 0.63, 5.67], [7.38, 2.43, 1.84], [5.7, 5.39, 3.86], [2.92, 1.04, 3.36], [3.49, 9.93, 7.87], [10.38, 4.84, 7.48], [2.59, 0.62, 6.03], [9.98, 6.25, 0.98], [7.04, 3.58, 8.19], [7.82, 3.83, 4.32], [8.29, 8.22, 2.78], [9.87, 3.54, 2.76], [8.56, 8.76, 7.85], [3.45, 3.53, 4.19]], "Si": [[6.36, 10.4, 10.72], [9.37, 9.52, 6.69], [9.46, 6.24, 10.3], [8.12, 10.85, 4.5], [4.03, 2.16, 3.44], [6.05, 2.42, 1.02], [8.84, 9.12, 9.41], [1.44, 2.02, 8.77], [1.28, 6.53, 3.91], [4.22, 7.87, 2.66], [6.82, 9.0, 2.7], [8.96, 7.81, 4.21], [0.7, 8.63, 5.31], [5.86, 1.53, 5.78], [9.72, 1.61, 7.56], [0.61, 3.52, 2.63], [0.78, 5.07, 8.49], [9.35, 0.47, 10.18], [2.58, 6.16, 6.14], [3.45, 0.67, 7.42], [0.61, 6.59, 1.51], [5.5, 6.36, 7.02], [3.06, 7.01, 10.82], [3.57, 5.85, 8.89], [7.06, 5.21, 4.71], [0.73, 1.06, 0.87], [4.42, 8.73, 8.57], [1.57, 9.42, 2.76]]}}, "density": {"method": "The volume that VASP's r²SCAN+rVV10 gave after the learned potential's quench.", "known_error": "It was 4% from the measured density (root mean square) in 45 oxide glasses and dense films.", "g_per_cm3": 2.95}, "thermal_conductivity": {"method": "Calculated by the harmonic theory of Allen and Feldman, in r²SCAN+rVV10 without spin, by our plane-wave PAW DFT code. That relaxed the cell's atoms again at its volume, to 0.003 eV/Å, and found its force constants by perturbation theory, at 500 eV and Γ. They were interpolated to 4×4×4 wavevectors, with the long-ranged forces of the Born charges. A mode's diffusivity sums its couplings to the others by the heat flux, and we gave that sum's delta function a Gaussian's standard deviation of 1.6 meV, which is four spacings of the lower half of the modes. The modes have Bose–Einstein statistics, and the structure is frozen at every temperature. Anharmonicity, the long free paths of sound waves, any electrons' heat and a film's interfaces are left out.", "known_error": "It usually reads low, and it failed its check on films. For about 55 bulk oxide glasses at room temperature, it gave a median 0.8 of the measured value, and 0.65 to 1.1 for eight in ten. About a quarter of those were measured as diffusivities, which we multiplied by our own heat capacities. For 19 oxide and nitride films the median was 0.8 too, but that range was 0.5 to 1.6, and it predicted the changes between one laboratory's films no better than assuming none. In–Zn and In–Ga–Zn oxides read 0.45 to 0.75, and no oxide of Hf or Zr could be checked. Other temperatures are nearly unchecked, and the cold values can be much lower still, as Si₃N₄'s was at 100 K.", "at_300_k_w_per_m_k": 0.961, "along_x_y_and_z_at_300_k_w_per_m_k": [0.928, 0.985, 0.968], "by_temperature_w_per_m_k": {"100 K": 0.403, "150 K": 0.609, "200 K": 0.762, "250 K": 0.875, "300 K": 0.961, "400 K": 1.08, "500 K": 1.15, "600 K": 1.2}}, "dielectric_response": {"method": "Perturbation theory in r²SCAN+rVV10 by our DFT code, on a shifted 2×2×2 mesh, with the ions' part from the harmonic modes at Γ. One soft mode can dominate that part in a cell.", "known_error": "These weren't themselves checked against measurements. In 356 oxide cells both constants were a median 2% above those of a method in VASP, whose static constant erred by about 25% against measured oxides. That one was 1.6 to 1.8 times too high for five of nine films with much La or Zr, and only 0.4 to 0.6 of the four highest measured constants, those of Nb₂O₅, SrTa₂O₆, LaLuO₃ and a bismuth borate.", "electronic_dielectric_constant": 3.03, "static_dielectric_constant": 7.12, "mean_born_charges_e": {"Al": 2.81, "B": 2.03, "La": 3.8, "N": -2.22, "O": -1.84, "Si": 3.22}}, "run_times": ["r²SCAN+rVV10 relaxation, perturbation theory with a field and Allen–Feldman sums in our DFT code (100 atoms): 384 s on 16 vCPUs (AMD EPYC)."]}